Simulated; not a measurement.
{"formula": "Ba4Hf3O10", "space_group": "I4/mmm", "property": "point defect", "of": {"defect": "N on O's site", "site": ["O", "4c", 0, 0.5, 0]}, "method": {"name": "HSE06 supercell at one k-point, with the atoms held where r²SCAN left them after a search in PBEsol, and corrected for its size", "program": "VASP 6.6.1, with our DFT code for the band gap and the permittivities, and pydefect 0.10.1 for the correction", "known_error": "Only two deep acceptors' levels were checked, which were 0.06 and 0.13 eV deeper than measured."}, "notes": ["Each charge's spin was chosen in PBEsol, at a k-point that splits degenerate levels, so a higher one may be the true one. Only the nearest neighbours are listed, so longer bonds may be left out.", "The remaining notes are on the crystal's structure and ground state.", "The gap in r²SCAN is typically 20 to 30% too narrow, by our tests."], "caution": "Some of these results are doubtful; see the notes after them.", "structure": {"cell": {"a": 4.175, "c": 30.163}, "sites": [["Ba", "4e", 0, 0, 0.2963], ["Ba", "4e", 0, 0, 0.4312], ["Hf", "2a", 0, 0, 0], ["Hf", "4e", 0, 0, 0.1394], ["O", "4c", 0, 0.5, 0], ["O", "4e", 0, 0, 0.0693], ["O", "4e", 0, 0, 0.2082], ["O", "8g", 0, 0.5, 0.1386]], "relaxed_in": "r²SCAN", "starting_structure": "a calculated one from the Alexandria database"}, "values": {"host_band_gap_eV": 5.19, "stable_charges": [1, 0, -1], "transition_levels": [{"charges": "+1/0", "above_valence_band_eV": 1.45, "below_conduction_band_eV": 3.74}, {"charges": "0/-1", "above_valence_band_eV": 2.03, "below_conduction_band_eV": 3.16}]}, "ground_state": {"method": "r²SCAN", "program": "our DFT code", "energy_above_hull_meV_per_atom": 0, "magnetic_order": "none"}, "notes_on_the_results": {"notes": ["Charges from +1 to −1 were calculated, in a supercell of 85 atoms whose images lie 9.3 Å apart. There, at one mean-value k-point, away from Γ, VASP relaxed nine defect structures with PBEsol, and then, with r²SCAN, the best at each charge that the defect held. A relaxation stops, often at its first step in the second functional, once it is predicted to gain under 4 meV more in the first or 8 meV in the second, and that gain is counted. One that runs out of steps may have up to 50 meV left. The size correction (after Kumagai and Oba) uses a static permittivity of 24 to 35 by axis. Of three sites it is on the one that is lowest at a charge of −1, by 0.04 and 0.15 eV in PBEsol. Its other charges were started only there, and on another site its levels may differ. Of the four sites that O has, only three were calculated.", "VASP then ran HSE06 on three of the defect's structures and on the perfect cell, with the atoms held. Those are the states that were stable in r²SCAN or might become so, and the hybrid hasn't tested any other charge. The valence-band top is the perfect cell's highest level, moved by r²SCAN's step from its k-point to the true top, and the gap of 5.2 eV is HSE06's by our DFT code. These values leave out spin–orbit coupling, which narrows the ground state's gap by 0.04 eV.", "As the Fermi level rises through the gap, the defect's charge goes from +1 to 0, then −1. (+1/0) lies 1.45 eV above the valence-band top and 3.74 eV below the conduction-band bottom. (0/−1) lies 2.03 eV above the valence-band top and 3.16 eV below the conduction-band bottom.", "Counting from the valence-band top, the study from r²SCAN's energies, in the same gap, has (+1/0) at 1.49 eV; (0/−1) at 2.07 eV.", "At a charge of −1, it has 2 Hf at 2.04 Å and 4 Ba at 2.90 Å, where O had 2 Hf at 2.09 Å and 4 Ba at 2.94 Å. At a charge of 0, with one unpaired electron and 72% of the atoms' spin on one N, it has 2 Hf at 2.14 Å and 4 Ba at 2.96 Å, where O had 2 Hf at 2.09 Å and 4 Ba at 2.94 Å. At a charge of +1, with two unpaired electrons and 71% of the atoms' spin on one N, it has 2 Hf at 2.23 Å and 4 Ba at 3.00 Å, where O had 2 Hf at 2.09 Å and 4 Ba at 2.94 Å.", "HSE06 often makes so wide a gap too narrow, by a few tenths of an eV or, in the widest, by over 2 eV, so levels may lie further from one edge or both than is given, and one just inside the true gap may be missed."]}, "run_times": {"this_property": ["Our DFT code, r²SCAN single point (17 atoms, 49 k-points): 12 s on 4 vCPUs (AMD EPYC).", "Our DFT code, HSE06 single point with band energies (17 atoms, 25 k-points, bands at 3 k-points): 51 s on 16 vCPUs (AMD EPYC).", "Our DFT code, r²SCAN single point with band energies (17 atoms, 81 k-points, bands at 4 k-points): 15 s on 4 vCPUs (AMD EPYC).", "Our DFT code, r²SCAN DFPT Γ-point phonons, permittivity and Born charges with their ground state (17 atoms, 49 k-points, further k-points of its own for the field's response): 48 s on 16 vCPUs (AMD EPYC).", "pydefect, finite-size charge corrections, 11 runs: 2 to 3 s each on 4 vCPUs (AMD EPYC), summing to 27 s.", "Its runs, timed or not, include those on the perfect crystal, and the semilocal search for the defect's structures."]}}